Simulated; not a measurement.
{"formula": "Ti3CrC2As2", "space_group": "P3m1", "property": "surface energy and work function", "of": {"face": "(1 0 -1 2)", "terminations": ["TiAs, with half a plane of C at 0.37 Å, TiAs at 0.73 Å and Ti at 1.60 Å beneath it as cut", "half a plane of C, with Cr at 1.21 Å beneath it as cut"]}, "method": {"name": "r²SCAN on a slab", "program": "dft", "known_error": "In our r²SCAN tests on four faces of Fe and Ni, work functions were 0.25 to 1.0 eV too low, and Fe's mean surface energy matched measurement; other magnets' are untested."}, "notes": ["The slab was started in the crystal's magnetic order, and no other was tried at the face.", "The surface stress is rough: in our test on one face of a metal, it went from 0.8 to 1.9 N/m with the mesh and the thickness.", "The moments are sizes, for each element's outermost atoms, however deep those lie. Each is within a sphere whose radius is about 0.4 of its atom's shortest bond, so a change in that bond at the face changes the value by that alone.", "The cut isn't flat, but goes round some atoms.", "The cut breaks 19.4 Ti–Ti (2.92 to 3.22 Å), 7.3 Ti–As (2.60 to 2.63 Å), 7.3 Ti–C (2.15 to 2.17 Å), 4.9 Cr–As (2.48 to 2.52 Å), 4.9 Cr–C (2.12 to 2.16 Å) and 2.4 Ti–Cr (2.84 Å) bonds per nm², for the two new faces together.", "The slab's two sides differ, so its energy and stress are their means, and any pair of numbers is in the order of the terminations.", "The slab is bare and stoichiometric. A learned potential (PET-OMat) chose its cut and starting positions, from which r²SCAN relaxed it, with its middle held. A reconstruction may have been missed, and no other thickness was tried.", "The remaining notes are on the crystal's structure and ground state.", "r²SCAN puts the magnetic metals Cr, Fe and Co too low in energy beside many of their compounds, so one that has been made can seem unstable, most of all where that element is among its competing phases.", "A non-collinear magnetic order, of which none was calculated, may be lower.", "r²SCAN can give a metal moments that are too large, or that the real one lacks, and can choose the wrong order."], "caution": "The crystal's structure or ground state is in some doubt; see the notes after the results.", "values": {"mean_surface_energy_J_per_m2": 1.67, "work_function_eV": [4.8, 4.65], "mean_tensile_surface_stress_averaged_over_directions_N_per_m": 2.0, "outer_atoms_move_out_from_slab_middle_A": [{"As": 0.34, "Ti": -0.16}, {"C": -0.36}], "moment_within_spheres_of_topmost_atoms_μB": [{"Cr": 2.9}, {"Cr": 0.5}], "their_moment_within_spheres_in_the_crystal_μB": [{"Cr": 1.98}, {"Cr": 1.98}]}, "structure": {"cell": {"a": 3.203, "c": 11.626}, "sites": [["Ti", "1a", 0, 0, 0], ["Ti", "1a", 0, 0, 0.3146], ["Ti", "1b", "1/3", "2/3", 0.5097], ["Cr", "1b", "1/3", "2/3", 0.8154], ["C", "1c", "2/3", "1/3", 0.4124], ["C", "1c", "2/3", "1/3", 0.9072], ["As", "1a", 0, 0, 0.6709], ["As", "1b", "1/3", "2/3", 0.1571]], "relaxed_in": "r²SCAN", "starting_structure": "a calculated one from the Open Quantum Materials Database", "slab": {"atoms": 96, "thickness_A": 15.0, "surface_cell": {"a": 6.4, "b": 12.88, "gamma": 90.0}}}, "ground_state": {"method": "r²SCAN", "program": "dft", "energy_above_hull_meV_per_atom": 66, "magnetic_order": "antiferromagnetic"}, "notes_on_the_results": {"notes": ["Another cut of this face gives 1.72 J/m², as the mean of its two sides.", "The remaining notes are on the crystal's structure and ground state.", "In its magnetic order, a distortion shifts atoms by up to 0.06 Å, which is averaged out in the structure that is given."]}, "run_times": {"this_property": ["The learned potential PET-OMat, first guess at the structure, which DFT may not use (32 atoms): 12 s on 4 vCPUs (AMD EPYC).", "The learned potential PET-OMat, screening and relaxations of candidate slabs, 3 runs (at most 96 atoms): from 46 s (1 face) to 2.1 min (5 faces) on 16 vCPUs (AMD EPYC), summing to 4.0 min.", "r²SCAN relaxation in a fixed cell, 5 runs (spin-polarised, cell with vacuum): from 3.2 min (32 atoms, 42 k-points, 6 steps) to 27 min (96 atoms, 18 k-points, 8 steps) on 16 vCPUs, summing to 62 min.", "r²SCAN single point, 9 runs (spin-polarised): from 98 s (32 atoms, 540 k-points) to 52 min (96 atoms, 45 k-points, cell with vacuum) on 16 vCPUs, summing to 2.0 h.", "Together these used 49 vCPU-hours.", "These runs were for 5 cuts of its faces together."]}}